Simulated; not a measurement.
{"formula": "FrHS2O7", "space_group": "P-1", "property": "spin–orbit splittings at the band edges", "method": {"name": "r²SCAN with spin–orbit coupling", "program": "dft", "known_error": "In our tests on 11 semiconductors with no atom heavier than tellurium, r²SCAN's split-off energies were typically 5% under the measured ones (in Carrier and Wei, arXiv:cond-mat/0403409), while its gaps are usually too narrow, and its spin splittings have had only one test against measurement (Sakano et al., arXiv:1205.3005)."}, "notes": ["The bands, and so the gap, were made self-consistent with spin–orbit coupling, with no atom moved.", "The crystal has an inversion, which with time reversal keeps every level twofold, so no band's spins are split.", "The remaining notes are on the crystal's structure and ground state.", "Nearly all the compounds of Fr from which the hull is built are copies of like elements' compounds, so a missing competing phase is likelier than usual.", "The gap in r²SCAN is typically 20 to 30% too narrow, by our tests."], "structure": {"cell": {"a": 5.446, "b": 8.146, "c": 9.01, "alpha": 94.27, "beta": 104.17, "gamma": 105.6}, "sites": [["Fr", "2i", 0.2091, 0.3155, 0.145], ["H", "2i", 0.1913, 0.8939, 0.3396], ["S", "2i", 0.1388, 0.2961, 0.6227], ["S", "2i", 0.4799, 0.1379, 0.8241], ["O", "2i", 0.1077, 0.8621, 0.4267], ["O", "2i", 0.1444, 0.396, 0.7621], ["O", "2i", 0.1665, 0.3751, 0.4899], ["O", "2i", 0.2411, 0.0326, 0.8507], ["O", "2i", 0.3535, 0.9564, 0.2241], ["O", "2i", 0.3766, 0.7105, 0.0624], ["O", "2i", 0.3826, 0.2164, 0.6583]], "relaxed_in": "r²SCAN", "starting_structure": "a guess, made by putting other elements into another crystal's structure, with its cell estimated from like compounds, by learned potentials and a fit to DFT's volumes"}, "values": {"r²SCAN_gap_without_the_coupling_eV": 6.1, "r²SCAN_gap_with_the_coupling_eV": 6.09, "valence_top_at": "Γ", "conduction_bottom_at": "Γ", "valence_spin_splitting_meV": 0, "valence_spin_splitting_coefficient_α_eV_Å": 0, "conduction_spin_splitting_meV": 0, "conduction_spin_splitting_coefficient_α_eV_Å": 0}, "ground_state": {"method": "r²SCAN", "program": "dft", "energy_above_hull_meV_per_atom": 0, "magnetic_order": "none"}, "notes_on_the_results": {"notes": ["Without the coupling, neither edge is a threefold level that lies clear of the other bands, so no split-off energy is given."]}, "run_times": {"this_property": ["r²SCAN+SOC single point with band energies (22 atoms, 32 k-points, with a search for the band edges over many further k-points): 12 min on 16 vCPUs (Intel Xeon)."]}}